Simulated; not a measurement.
{"material": "amorphous B₀.₅Si₀.₅O₀.₇N₀.₇ on 4H-SiC", "family": "amorphous insulators on GaN and silicon carbide", "design": {"channel": "4H-SiC", "host": "B", "guest": "Si", "share": 0.5, "nitrogen": 0.5}, "what": "one cell of amorphous B₀.₅Si₀.₅O₀.₇N₀.₇", "formula": "B28N40O38Si28", "method": "Quenched from the melt with the learned potential PET-MAD, which also gave the vibrations, and relaxed with its cell in r²SCAN (our DFT code). The gap with vibrations is from one snapshot, so its difference from the gap at rest is noisy. A gap is at Γ. It passes over one filled level for every 20 anions, and up to as many empty ones that are spread over fewer than ten atoms. The optical permittivity is from r²SCAN in VASP.", "check_against_measurements": {"summary": "Barriers for holes were compared with 18 photoemission values from three groups, mostly of simple oxides on GaN. A change of insulator within one group's values was 0.63 eV off, against 1.03 eV for predicting no change, but among the metal oxides alone it was hardly better than predicting no change. Barriers for electrons failed the same check (1.6 eV off, no better than no change), and oxynitrides, the interface's own dipole and the other properties are unchecked.", "properties": {"barrier for holes": {"bar": "missed, with an error in a change of 0.63 eV, where 0.5 was allowed and predicting no change gives 1.03", "least_change_taken_as_resolved": "0.65 eV"}}, "failed": {"barrier for electrons": "an error in a change of 1.63 eV, against a bar of 0.50 and 1.60 for predicting no change"}}, "known_limit": "Against 12 measured cases on GaN and SiC, ten of this method's conduction edges were within about 0.8 eV, as often high as low. MgO's was about 3 eV too low, and that of an oxide of Al and Ti 1.5 eV too high. So a change in the barrier for electrons between insulators was no better than predicting none.", "caveats": ["By our own rule, a cell is partly crystallised if its cations' strongest Bragg peak is over half a perfect crystal's. Glassy ones have 0.15 to 0.4 of it, and some lie between.", "The hybrid's gaps of these glasses can miss those of real films by about 2 eV either way. Silica's is 9.9 eV against a measured 8.9 (Afanas'ev and Stesmans, 2000), and MgO's barriers on GaN are 2.3 eV for holes and 0.1 for electrons, against a measured 1.2 and 2.8 (Supardan and colleagues, 2019)."], "quench_ps": 14.1, "partly_crystallised": false, "density_g_cm3": 2.124, "optical_permittivity_zz": 2.694, "gap_ev": {"r2scan": 4.35, "hse06": 5.252, "dielectric_dependent_pbe0": 7.15, "dielectric_dependent_pbe0_with_vibrations": 6.951}, "cations": {"B": {"anions_around": 2.857, "median_bond_angstrom": 1.421}, "Si": {"anions_around": 3.964, "median_bond_angstrom": 1.687}}, "largest_force_left_ev_angstrom": 0.017, "structure_from_learned_potential": {"lattice_angstrom": [[12.118, 0.0, 0.0], [0.0, 12.118, 0.0], [0.0, 0.0, 12.118]], "sites_fractional": [["B", 0.2012, 0.4342, 0.515], ["O", 0.6597, 0.6646, 0.882], ["O", 0.1214, 0.6816, 0.1803], ["B", 0.7944, 0.2404, 0.9613], ["N", 0.5966, 0.6491, 0.1002], ["O", 0.2378, 0.3684, 0.6005], ["N", 0.3689, 0.2573, 0.4585], ["O", 0.3276, 0.7061, 0.4715], ["B", 0.2199, 0.0364, 0.0177], ["B", 0.1171, 0.4769, 0.8941], ["N", 0.8501, 0.5439, 0.7283], ["Si", 0.6276, 0.7543, 0.7885], ["B", 0.9702, 0.8262, 0.7686], ["O", 0.6868, 0.3932, 0.206], ["O", 0.6639, 0.477, 0.647], ["N", 0.1861, 0.4372, 0.9713], ["Si", 0.5149, 0.354, 0.9822], ["B", 0.7909, 0.895, 0.8354], ["N", 0.3911, 0.7937, 0.9302], ["O", 0.7404, 0.2617, 0.0555], ["Si", 0.7196, 0.894, 0.0441], ["O", 0.4897, 0.589, 0.5719], ["O", 0.0643, 0.8946, 0.7978], ["B", 0.069, 0.9766, 0.51], ["Si", 0.2368, 0.9264, 0.373], ["N", 0.8004, 0.7796, 0.394], ["O", 0.2861, 0.8232, 0.7667], ["Si", 0.661, 0.5868, 0.9896], ["Si", 0.6726, 0.0746, 0.2254], ["B", 0.5714, 0.0029, 0.0453], ["N", 0.3832, 0.365, 0.916], ["O", 0.2087, 0.8266, 0.286], ["N", 0.6631, 0.6967, 0.6616], ["N", 0.9578, 0.5634, 0.1148], ["O", 0.4268, 0.0239, 0.6235], ["Si", 0.8813, 0.2273, 0.8119], ["B", 0.1697, 0.0729, 0.6594], ["N", 0.4146, 0.069, 0.8354], ["Si", 0.366, 0.2922, 0.3168], ["O", 0.7827, 0.5428, 0.0212], ["Si", 0.1536, 0.384, 0.2981], ["O", 0.9925, 0.9986, 0.4319], ["N", 0.0543, 0.5154, 0.8173], ["B", 0.5409, 0.5449, 0.1131], ["B", 0.3851, 0.7986, 0.4691], ["N", 0.2204, 0.9212, 0.9652], ["O", 0.5015, 0.285, 0.0964], ["Si", 0.1996, 0.9106, 0.8238], ["B", 0.9266, 0.0891, 0.42], ["N", 0.5722, 0.8898, 0.0069], ["O", 0.9061, 0.2568, 0.9443], ["O", 0.158, 0.9132, 0.4818], ["B", 0.3139, 0.8558, 0.9998], ["Si", 0.4759, 0.9565, 0.5183], ["B", 0.4033, 0.0893, 0.9523], ["N", 0.369, 0.9086, 0.4303], ["B", 0.2959, 0.0863, 0.8397], ["Si", 0.4696, 0.1134, 0.7148], ["B", 0.6393, 0.7294, 0.1738], ["O", 0.6848, 0.8722, 0.7917], ["B", 0.9914, 0.2463, 0.2668], ["N", 0.4753, 0.0769, 0.0416], ["O", 0.9558, 0.1189, 0.7848], ["Si", 0.7229, 0.8293, 0.2905], ["N", 0.2124, 0.0422, 0.7672], ["B", 0.6375, 0.2101, 0.8177], ["N", 0.4863, 0.7558, 0.7514], ["N", 0.7475, 0.2017, 0.8576], ["B", 0.3888, 0.7895, 0.8129], ["O", 0.2864, 0.3954, 0.2849], ["N", 0.5631, 0.4832, 0.0103], ["B", 0.4664, 0.8408, 0.0125], ["B", 0.8738, 0.4314, 0.7242], ["O", 0.2176, 0.1481, 0.5914], ["Si", 0.584, 0.4313, 0.2844], ["B", 0.8879, 0.5896, 0.0241], ["N", 0.5, 0.3329, 0.3386], ["N", 0.0776, 0.4835, 0.2391], ["N", 0.912, 0.3239, 0.2057], ["Si", 0.2054, 0.1409, 0.2242], ["N", 0.9437, 0.1848, 0.3545], ["N", 0.7962, 0.5891, 0.5044], ["N", 0.7362, 0.8001, 0.1503], ["O", 0.5426, 0.1129, 0.2418], ["Si", 0.5347, 0.4703, 0.6176], ["O", 0.1812, 0.6441, 0.3593], ["N", 0.2828, 0.1164, 0.9552], ["O", 0.9174, 0.6485, 0.9323], ["N", 0.3955, 0.2367, 0.6945], ["O", 0.8571, 0.5155, 0.3103], ["O", 0.5998, 0.1418, 0.7317], ["Si", 0.5263, 0.7058, 0.6245], ["B", 0.2472, 0.6299, 0.4473], ["N", 0.0657, 0.0211, 0.6219], ["N", 0.7868, 0.3457, 0.4469], ["Si", 0.745, 0.5837, 0.6376], ["Si", 0.9531, 0.6048, 0.8106], ["Si", 0.7145, 0.0117, 0.444], ["O", 0.3818, 0.8696, 0.0915], ["N", 0.6781, 0.0259, 0.0946], ["O", 0.4994, 0.5042, 0.2085], ["Si", 0.9383, 0.4634, 0.2173], ["Si", 0.8089, 0.2255, 0.3936], ["O", 0.4608, 0.4488, 0.7265], ["O", 0.1374, 0.3894, 0.4336], ["O", 0.1755, 0.0626, 0.1165], ["N", 0.8134, 0.8982, 0.9456], ["O", 0.5251, 0.3653, 0.539], ["O", 0.6064, 0.7518, 0.2807], ["Si", 0.9775, 0.0035, 0.7295], ["N", 0.6012, 0.999, 0.5081], ["Si", 0.7726, 0.2927, 0.182], ["Si", 0.4616, 0.1666, 0.1505], ["N", 0.1141, 0.2511, 0.2502], ["B", 0.4737, 0.3176, 0.4534], ["B", 0.2835, 0.4014, 0.9464], ["O", 0.4839, 0.8048, 0.5356], ["N", 0.5583, 0.2889, 0.8614], ["Si", 0.4422, 0.3324, 0.7889], ["N", 0.7132, 0.9688, 0.3113], ["N", 0.8823, 0.9028, 0.7449], ["B", 0.8003, 0.6877, 0.4479], ["O", 0.2397, 0.5412, 0.5154], ["B", 0.1723, 0.7197, 0.275], ["N", 0.8165, 0.0996, 0.473], ["B", 0.0645, 0.5829, 0.1711], ["Si", 0.3036, 0.2519, 0.5847], ["N", 0.3391, 0.1933, 0.2179], ["N", 0.8948, 0.3278, 0.7214], ["N", 0.7425, 0.1881, 0.2689], ["O", 0.9832, 0.7203, 0.7481], ["O", 0.2118, 0.0464, 0.3216], ["O", 0.6446, 0.5048, 0.3777], ["Si", 0.7746, 0.4749, 0.4107]]}, "structure_after_r2scan": {"lattice_angstrom": [[12.122, 0.29, -0.056], [0.29, 11.881, -0.093], [-0.056, -0.093, 12.263]], "sites_fractional": [["B", 0.2016, 0.4419, 0.5187], ["O", 0.6601, 0.6627, 0.882], ["O", 0.1091, 0.6882, 0.1893], ["B", 0.7947, 0.2482, 0.9587], ["N", 0.5892, 0.6548, 0.0968], ["O", 0.2387, 0.3746, 0.6033], ["N", 0.3703, 0.2591, 0.4595], ["O", 0.3384, 0.7016, 0.455], ["B", 0.2222, 0.0432, 0.0154], ["B", 0.1055, 0.4463, 0.9082], ["N", 0.8577, 0.5415, 0.7252], ["Si", 0.6309, 0.7555, 0.7893], ["B", 0.978, 0.8216, 0.7741], ["O", 0.677, 0.3959, 0.2066], ["O", 0.6718, 0.4715, 0.6454], ["N", 0.1735, 0.3915, 0.9792], ["Si", 0.5102, 0.3559, 0.9807], ["B", 0.7947, 0.8922, 0.8367], ["N", 0.3963, 0.7895, 0.9293], ["O", 0.7406, 0.2676, 0.0529], ["Si", 0.7221, 0.8879, 0.0418], ["O", 0.4932, 0.5873, 0.5758], ["O", 0.0723, 0.8925, 0.7933], ["B", 0.0764, 0.9786, 0.511], ["Si", 0.2431, 0.9303, 0.3717], ["N", 0.7992, 0.7832, 0.3969], ["O", 0.2891, 0.8187, 0.7674], ["Si", 0.6549, 0.5862, 0.989], ["Si", 0.673, 0.0761, 0.2194], ["B", 0.5712, 0.0018, 0.0428], ["N", 0.3795, 0.3719, 0.9107], ["O", 0.2085, 0.8302, 0.2861], ["N", 0.667, 0.6956, 0.6634], ["N", 0.9491, 0.5694, 0.1187], ["O", 0.4328, 0.0195, 0.6212], ["Si", 0.8835, 0.2275, 0.812], ["B", 0.1706, 0.0759, 0.6594], ["N", 0.4155, 0.0658, 0.8334], ["Si", 0.3626, 0.2973, 0.32], ["O", 0.7775, 0.5386, 0.024], ["Si", 0.1461, 0.3911, 0.3075], ["O", 0.9993, 0.9929, 0.4314], ["N", 0.0483, 0.4968, 0.8327], ["B", 0.5347, 0.5508, 0.1109], ["B", 0.3932, 0.7949, 0.46], ["N", 0.2241, 0.9252, 0.9635], ["O", 0.492, 0.2913, 0.0942], ["Si", 0.2044, 0.9128, 0.8235], ["B", 0.9296, 0.085, 0.4164], ["N", 0.5749, 0.8865, 0.0033], ["O", 0.9041, 0.2705, 0.9406], ["O", 0.1729, 0.9208, 0.4843], ["B", 0.3187, 0.8561, 0.9988], ["Si", 0.4831, 0.9525, 0.5146], ["B", 0.403, 0.0909, 0.9486], ["N", 0.378, 0.9074, 0.4226], ["B", 0.2966, 0.0887, 0.8372], ["Si", 0.4727, 0.1079, 0.716], ["B", 0.6381, 0.7298, 0.1717], ["O", 0.6897, 0.8725, 0.7917], ["B", 0.9894, 0.2483, 0.2695], ["N", 0.4728, 0.078, 0.0396], ["O", 0.9623, 0.1137, 0.7969], ["Si", 0.7235, 0.8267, 0.2877], ["N", 0.2132, 0.0447, 0.7659], ["B", 0.6393, 0.2049, 0.8192], ["N", 0.4908, 0.7602, 0.7505], ["N", 0.7509, 0.2032, 0.8565], ["B", 0.3931, 0.788, 0.8134], ["O", 0.2779, 0.4038, 0.2933], ["N", 0.5579, 0.4856, 0.009], ["B", 0.4712, 0.8365, 0.0107], ["B", 0.8823, 0.4256, 0.7207], ["O", 0.2178, 0.1509, 0.5922], ["Si", 0.5743, 0.4387, 0.2842], ["B", 0.8791, 0.5892, 0.0264], ["N", 0.4934, 0.3422, 0.3408], ["N", 0.0648, 0.4917, 0.2498], ["N", 0.9074, 0.3267, 0.2073], ["Si", 0.2069, 0.1466, 0.2245], ["N", 0.9447, 0.1826, 0.3526], ["N", 0.7936, 0.5884, 0.5031], ["N", 0.7366, 0.794, 0.1489], ["O", 0.5433, 0.1198, 0.2369], ["Si", 0.5418, 0.4656, 0.6195], ["O", 0.17, 0.6553, 0.369], ["N", 0.2821, 0.1219, 0.9512], ["O", 0.9062, 0.6443, 0.9343], ["N", 0.3977, 0.2359, 0.693], ["O", 0.8402, 0.5227, 0.3051], ["O", 0.6028, 0.1336, 0.7355], ["Si", 0.5305, 0.7052, 0.6263], ["B", 0.2485, 0.6348, 0.446], ["N", 0.067, 0.024, 0.6217], ["N", 0.7821, 0.3468, 0.4402], ["Si", 0.7496, 0.5791, 0.6363], ["Si", 0.9531, 0.5977, 0.8183], ["Si", 0.7182, 0.0051, 0.4385], ["O", 0.3868, 0.8687, 0.0897], ["N", 0.6778, 0.0242, 0.0904], ["O", 0.4914, 0.5135, 0.2044], ["Si", 0.9288, 0.4686, 0.2184], ["Si", 0.8072, 0.223, 0.387], ["O", 0.4704, 0.4479, 0.7279], ["O", 0.1331, 0.3986, 0.4413], ["O", 0.1809, 0.0697, 0.1151], ["N", 0.8169, 0.8903, 0.9459], ["O", 0.5298, 0.36, 0.5397], ["O", 0.6088, 0.7522, 0.2791], ["Si", 0.982, 0.0009, 0.7291], ["N", 0.6083, 0.9909, 0.5057], ["Si", 0.7694, 0.2958, 0.18], ["Si", 0.4576, 0.1712, 0.1473], ["N", 0.1117, 0.2574, 0.2564], ["B", 0.4732, 0.3199, 0.4543], ["B", 0.2755, 0.3809, 0.9469], ["O", 0.4888, 0.8005, 0.5328], ["N", 0.5556, 0.2835, 0.8643], ["Si", 0.4424, 0.3326, 0.7874], ["N", 0.7111, 0.9688, 0.3053], ["N", 0.8887, 0.9003, 0.7494], ["B", 0.7981, 0.6891, 0.4499], ["O", 0.2438, 0.5477, 0.5162], ["B", 0.1639, 0.7264, 0.281], ["N", 0.8177, 0.0954, 0.4637], ["B", 0.0516, 0.5907, 0.1805], ["Si", 0.3042, 0.2525, 0.5848], ["N", 0.3373, 0.1997, 0.2183], ["N", 0.8988, 0.3181, 0.7138], ["N", 0.7445, 0.1877, 0.2617], ["O", 0.9965, 0.7119, 0.7645], ["O", 0.2158, 0.0519, 0.3205], ["O", 0.6336, 0.5129, 0.3776], ["Si", 0.7653, 0.4781, 0.4061]]}, "run_times": ["r²SCAN and HSE06 on the channel's crystal in our DFT code (8 atoms): 8 s on 16 vCPUs (Intel Xeon).", "melt, quench and vibrations of the glass with PET-MAD, 6 runs (134 atoms): 2,692 to 3,942 s each on 4 vCPUs (AMD EPYC).", "r²SCAN relaxation of the glass in our DFT code, 6 runs (134 atoms): 124 to 502 s each on 16 vCPUs (AMD EPYC, Intel Xeon).", "levels of the glass in our DFT code, once with HSE06 and twice with dielectric-dependent PBE0, 6 runs (134 atoms): 276 to 557 s each on 16 vCPUs (AMD EPYC, Intel Xeon).", "melt and quench of the insulator on the channel with PET-MAD, 10 runs (307 atoms): 1,153 to 1,946 s each on 16 vCPUs (AMD EPYC, Intel Xeon).", "r²SCAN relaxation of the stack in our DFT code, 10 runs (403 atoms): 193 to 441 s each on 16 vCPUs (AMD EPYC, Intel Xeon)."]}